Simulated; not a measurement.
{"material": "amorphous SiO₂/largely crystalline HfO₂ with an oxide layer of 75% Gd and 25% Dy", "family": "dipole layers between amorphous silica and largely crystalline hafnia", "design": {"dopant": "Dy", "codopant": "Gd", "share": 75}, "added_cations_1e14_per_cm2": {"Dy": 1.81, "Gd": 5.44}, "method": "Learned potentials made this structure. NEP89 quenched the two films, and PET-MAD relaxed them, and then, with every mass set to 25 u, melted the middle of the stack at 5000 K, held it at 3200 K for 4.5 ps, cooled it to 1400 K in 9 ps and then to 100 K, and relaxed it. r²SCAN in VASP at 420 eV (PAW, Γ point, dipole correction) then relaxed it for up to 12 steps, towards 0.12 eV/Å. Atoms tagged 0 stayed where the potentials put them, and those tagged 2 moved as one body. A threshold shift is the vacuum step of a blank, which is the same stack with a layer of HfO₂, less this stack's. The learned potential is poor for open 4f shells, so it melted Y in place of Dy, and only the DFT relaxation tells the two apart. There Dy is trivalent, with its 4f electrons held in the core, so their levels are left out of the gap. The learned potential is poor for open 4f shells, so it melted Y in place of Gd, and only the DFT relaxation tells the two apart. There Gd is trivalent, with its 4f electrons held in the core, so their levels are left out of the gap. Our DFT code has no PAW file of Eu, Gd or Yb with 4f in the core, so VASP calculated these cells. The undoped ones are our DFT code's.", "check_against_measurements": "This method missed its check: for six elements, differences between mean shifts were 0.32 V off, where 0.25 was allowed and predicting no change gives 0.44. That supports a large change's direction, and not its size. The other quantities are unchecked. Measured with Dy alone, in other stacks: about −0.25 V from a 1 nm cap, of which an unknown share reached the interface (Van Elshocht et al., Journal of Vacuum Science and Technology B 27, 209, 2009). Measured with Gd alone, in other stacks: about −0.35 V from a cap of unknown dose, though +0.11 V without the gate's silicon overlayer (Caraveo-Frescas et al., Applied Physics Letters, 2012).", "limits": "There is no silicon channel, gate metal or fixed charge, and the layer was put at the interface by hand. The potentials have no explicit long-range electrostatics. PET-MAD's energies favour large dipoles more than r²SCAN's do, so it probably exaggerates differences between layers. The slab's free faces can set its gap. The melt's height is fixed by an assumed volume for each oxide, which the added thickness mostly repeats.", "note": "This is one small glass. Its step scatters from glass to glass by 0.6 to 1.2 V, depending on the layer, so only the mean of many is a prediction. A state's shares are of its weight inside VASP's PAW spheres, and another division would give other shares.", "caution": "Some of these results are doubtful; see the notes after them.", "zero_of_the_shifts": "The blank only adds HfO₂ to HfO₂, which should shift nothing, yet its vacuum step lies 0.26 ± 0.05 V from that of the stack with no layer, for an unknown cause. So the zero of these shifts is unsure by about that much, and those from the blank were mostly more negative than the measured ones.", "threshold_shift_of_all_cells_V": {"mean": -0.475, "standard_error": 0.069, "cells": 128, "mean_from_the_stack_with_no_layer": -0.21}, "r2SCAN": {"vacuum_step_hafnia_less_silica_eV": -0.814, "slab_gap_eV": 4.503, "highest_filled_state_shares": {"O": 0.94, "Si": 0.0, "Hf": 0.06, "Gd": 0.0, "Dy": 0.0}, "lowest_empty_state_shares": {"O": 0.14, "Si": 0.0, "Hf": 0.84, "Gd": 0.02, "Dy": 0.0}, "threshold_shift_V": -0.846, "largest_force_left_eV_per_angstrom": 0.217, "dopants": {"Dy": {"effective_coordination_number": 5.18, "oxygen_bond_angstrom": 2.26, "share_of_its_oxygens_on_Si": 0.36, "share_of_its_oxygens_on_Hf": 0.73}, "Gd": {"effective_coordination_number": 5.38, "oxygen_bond_angstrom": 2.31, "share_of_its_oxygens_on_Si": 0.38, "share_of_its_oxygens_on_Hf": 0.62}}, "Si_O_Si_bridges": 43, "oxygens_on_one_Si": 10, "O_O_bonds": 0}, "structure_from_the_learned_potentials": {"cell_angstrom": [10.5, 10.5, 29.0], "elements": "O O O O O O Si O O O O Si O Si O O O O O O Si Si O O O Si O O Si Si O O Si O O O Si Si O O O Si O Si O Si O O O O O Si Si Si O O Si Si O Si O Si O Si O O O Si O O O Si O Hf Hf O O Hf O Hf Hf O O Hf O O Hf O O O O O Hf Hf Hf O O O O O O Hf O Hf O O O Hf O Hf O Hf Hf Hf O O Hf O O O O O O Hf O O O O O O O O Hf O O O Hf Hf O O Hf Hf O O O Gd Gd O O Dy O O Gd Gd O Gd O O O O O Gd O Dy", "tags": "01110010100100101010101110010100001011001011010001100111001001001101110112221122112222222111111122212222122211122111112121111222112112212122211111111111111111111111", "positions_angstrom": [[5.513, 0.102, 5.493], [10.094, 0.649, 9.971], [10.286, 5.747, 12.31], [6.269, 6.832, 10.126], [1.048, 9.253, 6.257], [4.401, 6.578, 8.381], [4.279, 3.797, 9.587], [0.268, 1.223, 5.452], [6.653, 1.754, 12.1], [9.171, 1.807, 7.438], [7.974, 6.078, 5.324], [5.682, 3.127, 11.977], [6.774, 4.021, 6.302], [9.333, 6.546, 8.066], [7.696, 9.939, 12.452], [2.059, 8.61, 8.57], [10.04, 8.202, 11.983], [5.366, 3.629, 8.384], [9.401, 6.616, 9.74], [2.837, 3.448, 8.944], [5.171, 7.649, 9.295], [8.251, 4.642, 6.102], [4.769, 2.736, 10.699], [7.903, 6.737, 12.082], [3.164, 8.346, 13.49], [6.03, 10.327, 8.507], [4.247, 4.987, 6.339], [6.35, 0.087, 10.076], [10.263, 1.562, 8.59], [2.475, 8.39, 10.11], [8.074, 7.434, 7.511], [4.642, 2.486, 6.085], [9.298, 1.867, 5.818], [9.106, 3.44, 5.38], [0.588, 0.378, 12.597], [2.879, 0.58, 5.992], [6.446, 0.076, 11.72], [2.546, 5.482, 11.364], [4.71, 0.629, 7.966], [7.489, 8.835, 5.397], [6.393, 4.599, 11.677], [4.408, 0.924, 6.376], [2.029, 6.998, 10.903], [0.733, 1.236, 13.972], [7.22, 0.104, 7.454], [6.413, 6.247, 11.639], [5.75, 8.758, 8.27], [9.016, 5.047, 7.492], [2.831, 7.26, 6.436], [1.8, 1.756, 10.73], [1.773, 9.612, 10.844], [1.318, 0.357, 6.372], [1.547, 7.996, 7.163], [1.572, 3.131, 9.908], [2.513, 5.471, 12.989], [1.474, 4.361, 10.922], [7.268, 7.373, 6.077], [4.265, 6.544, 6.759], [5.144, 9.823, 12.389], [5.257, 3.793, 6.771], [1.049, 0.831, 7.909], [4.744, 8.466, 13.295], [5.643, 7.14, 6.117], [7.098, 10.354, 5.842], [4.997, 3.176, 13.39], [4.082, 8.394, 10.236], [0.276, 7.023, 7.445], [0.874, 0.444, 11.013], [6.878, 6.921, 18.384], [0.201, 3.044, 9.077], [8.124, 0.929, 5.18], [9.431, 6.82, 11.412], [5.364, 1.519, 19.164], [0.505, 1.959, 23.389], [0.506, 7.214, 23.388], [5.758, 3.112, 23.811], [10.068, 2.36, 13.808], [6.913, 4.72, 15.63], [9.26, 8.364, 23.812], [9.257, 9.799, 22.284], [0.443, 0.612, 19.675], [8.766, 8.634, 16.743], [2.251, 8.362, 23.814], [7.505, 7.216, 23.393], [7.505, 0.71, 21.803], [4.005, 0.71, 21.801], [2.256, 4.548, 22.291], [5.756, 8.364, 23.82], [9.256, 5.922, 23.761], [0.465, 10.425, 17.829], [6.122, 9.863, 20.151], [1.148, 2.535, 18.311], [7.199, 5.133, 19.21], [4.184, 10.154, 19.281], [5.517, 2.726, 17.553], [0.344, 5.165, 17.94], [7.509, 3.436, 21.996], [4.006, 5.961, 21.806], [0.509, 5.953, 21.808], [9.406, 1.963, 19.728], [0.507, 3.427, 21.999], [4.005, 7.212, 23.392], [5.753, 0.672, 23.758], [2.255, 9.797, 22.283], [9.339, 2.171, 16.67], [0.506, 8.677, 21.989], [2.259, 5.92, 23.762], [5.757, 4.553, 22.287], [5.524, 4.963, 20.183], [9.596, 3.342, 18.232], [8.198, 4.147, 14.24], [5.755, 9.8, 22.288], [9.26, 4.55, 22.29], [7.363, 1.218, 19.752], [8.449, 4.849, 17.203], [9.357, 9.917, 20.211], [2.191, 4.314, 17.675], [4.452, 8.161, 18.808], [2.254, 3.109, 23.819], [5.052, 5.415, 15.242], [4.006, 3.435, 22.002], [6.499, 2.618, 15.852], [7.381, 3.044, 18.774], [3.687, 6.477, 19.724], [1.586, 4.391, 15.744], [9.255, 0.669, 23.756], [4.007, 8.684, 22.003], [0.505, 0.703, 21.804], [3.49, 5.87, 17.778], [5.902, 4.683, 17.552], [7.505, 5.962, 21.808], [1.993, 7.419, 19.932], [9.314, 6.71, 16.777], [9.256, 3.112, 23.816], [5.754, 5.922, 23.76], [3.613, 2.993, 16.884], [7.506, 1.966, 23.385], [0.47, 6.174, 19.754], [7.505, 8.684, 22.002], [2.254, 0.667, 23.755], [4.005, 1.962, 23.387], [9.287, 0.133, 16.626], [2.31, 10.294, 20.103], [7.516, 6.674, 15.628], [5.596, 8.5, 14.709], [3.451, 4.021, 14.573], [7.915, 8.686, 19.062], [2.137, 1.927, 14.421], [9.644, 7.297, 18.79], [2.058, 1.13, 16.654], [10.395, 6.725, 15.071], [8.1, 0.041, 15.028], [7.78, 8.565, 14.206], [10.347, 4.556, 14.136], [9.192, 4.775, 20.038], [5.22, 7.049, 16.761], [5.372, 7.081, 12.559], [3.932, 5.13, 10.551], [0.45, 0.205, 15.22], [3.736, 0.13, 17.462], [2.222, 4.833, 19.91], [1.178, 7.537, 13.25], [7.804, 0.204, 18.119], [7.872, 1.937, 14.115]]}, "structure_after_r2SCAN": {"cell_angstrom": [10.5, 10.5, 29.0], "elements": "O O O O O O Si O O O O Si O Si O O O O O O Si Si O O O Si O O Si Si O O Si O O O Si Si O O O Si O Si O Si O O O O O Si Si Si O O Si Si O Si O Si O Si O O O Si O O O Si O Hf Hf O O Hf O Hf Hf O O Hf O O Hf O O O O O Hf Hf Hf O O O O O O Hf O Hf O O O Hf O Hf O Hf Hf Hf O O Hf O O O O O O Hf O O O O O O O O Hf O O O Hf Hf O O Hf Hf O O O Gd Gd O O Dy O O Gd Gd O Gd O O O O O Gd O Dy", "tags": "01110010100100101010101110010100001011001011010001100111001001001101110112221122112222222111111122212222122211122111112121111222112112212122211111111111111111111111", "positions_angstrom": [[5.513, 0.102, 5.493], [10.108, 0.65, 9.969], [10.488, 6.036, 12.241], [6.327, 6.862, 10.071], [1.048, 9.253, 6.257], [4.401, 6.578, 8.381], [4.266, 3.848, 9.575], [0.268, 1.223, 5.452], [6.802, 1.958, 11.916], [9.171, 1.807, 7.438], [7.974, 6.078, 5.324], [5.735, 3.252, 11.933], [6.774, 4.021, 6.302], [9.333, 6.546, 8.066], [7.802, 10.083, 12.223], [2.059, 8.61, 8.57], [10.021, 8.448, 11.862], [5.366, 3.629, 8.384], [9.442, 6.674, 9.712], [2.837, 3.448, 8.944], [5.187, 7.65, 9.286], [8.251, 4.642, 6.102], [4.733, 2.838, 10.744], [8.009, 6.814, 12.024], [3.368, 8.576, 13.484], [6.03, 10.327, 8.507], [4.247, 4.987, 6.339], [6.403, 0.227, 9.996], [10.263, 1.562, 8.59], [2.533, 8.462, 10.082], [8.074, 7.434, 7.511], [4.642, 2.486, 6.085], [9.298, 1.867, 5.818], [9.106, 3.44, 5.38], [0.689, 0.464, 12.599], [2.879, 0.58, 5.992], [6.54, 0.288, 11.612], [2.522, 5.581, 11.304], [4.71, 0.629, 7.966], [7.489, 8.835, 5.397], [6.39, 4.75, 11.674], [4.408, 0.924, 6.376], [2.042, 7.083, 10.818], [0.807, 1.622, 13.76], [7.22, 0.104, 7.454], [6.504, 6.399, 11.619], [5.75, 8.758, 8.27], [9.016, 5.047, 7.492], [2.831, 7.26, 6.436], [1.809, 1.797, 10.713], [1.835, 9.662, 10.862], [1.318, 0.357, 6.372], [1.547, 7.996, 7.163], [1.564, 3.172, 9.907], [2.578, 5.66, 12.919], [1.473, 4.416, 10.911], [7.268, 7.373, 6.077], [4.265, 6.544, 6.759], [5.214, 10.104, 12.28], [5.257, 3.793, 6.771], [1.049, 0.831, 7.909], [4.931, 8.743, 13.205], [5.643, 7.14, 6.117], [7.098, 10.354, 5.842], [5.232, 3.221, 13.427], [4.132, 8.447, 10.225], [0.276, 7.023, 7.445], [0.897, 0.478, 10.996], [7.277, 7.558, 18.103], [0.196, 3.051, 9.073], [8.124, 0.929, 5.18], [9.508, 6.994, 11.36], [5.615, 2.188, 18.947], [0.753, 2.794, 23.125], [0.754, 8.049, 23.124], [6.006, 3.947, 23.547], [10.099, 2.655, 13.426], [7.26, 5.296, 15.47], [9.508, 9.198, 23.548], [9.505, 10.634, 22.02], [0.722, 1.416, 19.44], [9.093, 9.273, 16.432], [2.499, 9.196, 23.55], [7.753, 8.05, 23.129], [7.753, 1.544, 21.539], [4.253, 1.544, 21.537], [2.504, 5.383, 22.027], [6.004, 9.198, 23.556], [9.504, 6.756, 23.497], [0.665, 11.143, 17.649], [6.357, 10.607, 19.932], [1.418, 3.2, 18.243], [7.478, 5.803, 18.992], [4.42, 10.873, 19.041], [5.765, 3.426, 17.403], [0.64, 5.868, 17.744], [7.757, 4.271, 21.732], [4.254, 6.796, 21.542], [0.757, 6.787, 21.544], [9.637, 2.704, 19.502], [0.755, 4.261, 21.735], [4.253, 8.046, 23.128], [6.001, 1.506, 23.494], [2.503, 10.631, 22.018], [9.742, 2.848, 16.465], [0.754, 9.511, 21.725], [2.506, 6.754, 23.498], [6.005, 5.387, 22.023], [5.772, 5.76, 19.926], [9.887, 4.04, 18.028], [8.498, 4.622, 14.127], [6.003, 10.635, 22.024], [9.508, 5.385, 22.026], [7.66, 1.902, 19.501], [8.74, 5.469, 17.037], [9.552, 10.751, 19.968], [2.477, 4.96, 17.583], [4.798, 8.866, 18.581], [2.502, 3.943, 23.555], [5.407, 5.879, 14.964], [4.254, 4.269, 21.738], [6.778, 3.22, 15.761], [7.62, 3.733, 18.584], [3.979, 7.221, 19.46], [1.848, 4.841, 15.68], [9.503, 1.504, 23.492], [4.255, 9.518, 21.739], [0.753, 1.537, 21.54], [3.764, 6.515, 17.56], [6.184, 5.375, 17.342], [7.753, 6.797, 21.544], [2.284, 8.162, 19.601], [9.572, 7.337, 16.633], [9.504, 3.946, 23.552], [6.002, 6.756, 23.496], [3.872, 3.648, 16.763], [7.754, 2.8, 23.121], [0.755, 6.946, 19.511], [7.753, 9.518, 21.738], [2.502, 1.502, 23.491], [4.253, 2.796, 23.123], [9.495, 0.772, 16.426], [2.557, 11.043, 19.87], [7.793, 7.236, 15.48], [5.864, 8.893, 14.55], [3.765, 4.484, 14.484], [8.099, 9.369, 18.952], [2.113, 2.536, 14.134], [9.937, 8.054, 18.577], [2.187, 1.829, 16.45], [10.619, 7.222, 14.927], [8.357, 0.664, 14.784], [8.153, 9.057, 14.088], [10.716, 4.764, 14.019], [9.46, 5.53, 19.801], [5.537, 7.632, 16.508], [5.5, 7.339, 12.466], [3.91, 5.204, 10.501], [0.652, 0.722, 15.11], [3.878, 0.842, 17.264], [2.49, 5.576, 19.728], [1.3, 7.929, 13.127], [8.011, 0.853, 17.858], [7.893, 2.508, 13.916]]}, "notes_on_the_results": {"known_limit": "Where our DFT code holds a lanthanide's 4f shell in the core, it uses pslibrary's PAW files with an added f projector. That projector was set by agreement with VASP, so a repeat in VASP isn't wholly independent. "}, "run_times": ["melt and quench of 2 cells with the learned potential PET-MAD, 64 runs (164 atoms): 1,963 to 4,196 s each on 4 vCPUs (AMD EPYC, Intel Xeon).", "r²SCAN relaxation in VASP, 128 runs (164 atoms): 984 to 3,728 s each on 16 vCPUs (AMD EPYC, Intel Xeon).", "HSE06 single point in VASP, 4 runs (164 atoms): 1,331 to 1,927 s each on 16 vCPUs (AMD EPYC, Intel Xeon)."]}